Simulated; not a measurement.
{"formula": "TaZn2Al", "space_group": "P4/mmm", "property": "optical response and colour of a metal", "method": {"name": "r²SCAN", "program": "dft", "known_error": "In our tests on 21 metals, its reflectance near 633 nm missed the measured one by 4 percentage points in the median, but by 19 to 28 in copper, TiN and AuAl₂, and in an earlier test by 38 in VN."}, "notes": ["The spectrum is that of independent particles, without local fields or spin–orbit coupling. The free electrons' damping isn't calculated, but taken as 0.1 eV. The transitions between bands are smeared by 0.1 eV, and their lifetimes, which would smooth peaks and dips, are left out.", "A reflectance is a flat surface's at normal incidence, and the colour is that of its mirror reflection in daylight. They and ε are means over polarisations. The film is free-standing and has that mean ε, and the sunlight is AM1.5G. The sphere is far smaller than the wavelength, and a value for a range is a mean over photon energy.", "The lowest plasmon is taken as the first energy at which ε₁ rises through zero with an ε₂ under 2, or under 5 if that zero is sharp. The strongest peak of energy loss can lie far higher. Over 8 eV ε₁ often grazes zero, so the plasmon can be many eV wide, and another zero could have counted. Its energy hasn't been tested against measurement."], "values": {"unscreened_plasma_energy_of_free_electrons_eV": 5.24, "least_unscreened_plasma_energy_over_polarisations_eV": 5.13, "polarisation_of_plasmon_and_onset": "none, as they are those of the mean ε", "lowest_plasmon_eV": 17.02, "interband_onset_eV": null, "reflectance_percent": {"450 nm": 50, "550 nm": 48, "633 nm": 46, "650 nm": 45}, "permittivity_at_633_nm": {"ε1": 11, "ε2": 17}, "interband_ε2": {"0.5 eV": 15, "0.75 eV": 13, "1 eV": 9.0, "1.25 eV": 8.7, "1.5 eV": 11, "2 eV": 17, "3 eV": 15, "5 eV": 13}, "colour_CIELAB": {"L*": 75, "a*": -1, "b*": -2, "C*": 2}, "sunlight_absorbed_by_an_opaque_piece_percent": 49, "daylight_through_a_10_nm_film_percent": 23, "width_of_hyperbolic_range_eV": 0.0, "absorption_of_a_small_sphere_in_water_um2_per_um3": {"400 to 700 nm": 12, "700 to 1350 nm": 8.2}, "mean_interband_ε2_from_800_to_2500_nm": 11}, "structure": {"cell": {"a": 3.889, "c": 3.941}, "sites": [["Ta", "1a", 0, 0, 0], ["Zn", "2e", 0, 0.5, 0.5], ["Al", "1c", 0.5, 0.5, 0]], "relaxed_in": "r²SCAN", "starting_structure": "a calculated one, made by putting other elements into a structure from the Materials Project or the Crystallography Open Database and relaxing it with the learned potential PET-OMat"}, "ground_state": {"method": "r²SCAN", "program": "dft", "energy_above_hull_meV_per_atom": 43, "magnetic_order": "none"}, "notes_on_the_results": {"notes": ["The free electrons' plasma energy is 5.24 eV (5.3 across c and 5.1 along c). The mean ε₁ first rises through zero at 1.20 eV, but with an ε₂ of 10 that is too damped to count as a plasmon. The lowest zero that is sharp, or has little loss, is the plasmon at 17.02 eV.", "Up to 8 eV, the mean ε₂ of the transitions between bands has local peaks of 16 at 0.6 eV, 19 at 2.6 eV and 13 at 5.4 eV. It is already over 1 at 0.3 eV, the lowest energy that is looked at, so no onset is given. A clear window, in which it stays under 1 just above the plasmon, is looked for only where the plasmon lies under 5 eV.", "At 633 nm, depending on the polarisation, it reflects 44% across c and 49% along c, a contrast of 6 points by the unrounded values.", "Between 0.5 and 5 eV, a small sphere of it in water absorbs with its most prominent peak at 1.16 eV, where its cross-section for each volume is 12 μm² per μm³ and ε is −2.9 + 9.6i for the polarisation that absorbs most. By 5 eV that cross-section has risen further, to 35. The sphere's plasmon needs ε₁ near −3.5 and a small ε₂.", "From 5.41 eV to 5.80 eV, ε₁ is negative for one polarisation and positive for another. But to count as hyperbolic it has to be larger in size than ε₂ in both, and no such range is 0.05 eV wide. Within that stretch it comes nearest at 5.60 eV, where ε is −0.93 + 14i across c and 0.88 + 13i along c."]}, "run_times": {"this_property": ["r²SCAN single point with independent-particle optics (4 atoms, 972 k-points, 486-point k-mesh for the optics, 45 bands, k·p interpolation between the k-points): 23 s on 4 vCPUs (AMD EPYC)."]}}